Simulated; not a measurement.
{"title": "N in place of Si, by its depth in Si(001)-2×1, with its top layer of Sb", "sort": "surface segregation", "process": "epitaxy on Si from the vapour, or its doping, pretreatment or contamination", "equation": "N (deep) + Si (shallow) → N (shallow) + Si (deep)", "surface": "Si(001)-2×1, with its top layer of Sb: rows of dimers, eight to a cell. It is clean.", "series": [{"series": "surface segregation, as the dopant changes (crystal: Si; face: (001)-2×1; cover: none; top layers: with its top layer of Sb; where the dopant replaces only Si, whose outermost layer is the buried second one)", "what_changes": "the dopant", "here": "N"}, {"series": "surface segregation, as the top layers change (dopant: N; crystal: Si; face: (001)-2×1; cover: none)", "what_changes": "the top layers", "here": "with its top layer of Sb, where the dopant replaces only Si, whose outermost layer is the buried second one"}], "method": {"slab": "The slab has 14 atomic layers, and was built at the bulk's r²SCAN+rVV10 lattice constants. Its lowest two layers are held, as is the underside's ending of H. The top's reconstruction and cover were chosen, and weren't tested against others. The dopant was relaxed from the lattice's sites, and from those with four neighbours in the lattice also with one bond stretched. No other form, such as an interstitial, was searched for. For this record DFT relaxed all but the 64 held atoms of the slab's 256 (Si₂₀₇Sb₁₆NH₃₂), in a periodic cell of 15.37 by 15.37 Å at 90° (2.36 nm²) that is 32.5 Å high.", "dft": "Plane-wave PAW DFT in our DFT code, with a cutoff of 510 eV (around which the plane waves fade out), the single k-point (0.25, 0.25), Gaussian smearing of 0.02 eV and a dipole correction. Structures were converged on r²SCAN+rVV10's own forces, to 0.03 eV/Å unless a doubt says otherwise, by our optimiser, in which a learned potential only chooses the next point. Each energy is then a single point with a search for lower electronic states, magnetic ones included. The values in HSE06-D3(BJ), rev-vdW-DF2 and RPBE are such single points on r²SCAN+rVV10's structures, and not those methods' own minima or saddles. RPBE has no dispersion term, so can put a state that dispersion binds, as it does a large adsorbed molecule, far too high.", "search": "Each slab was relaxed by DFT from the built lattice, with no search for rebuilt forms, so a lower form may exist.", "warnings": "The optimiser's points go through the program's interface for dynamics, which can warn of a trajectory's energy whenever the search jumps to an unrelated structure. A real change of electronic state at a given structure shows against its single point, and is then listed as a doubt."}, "known_errors": ["This sort of step missed our check against measurements. Against 6 measured segregation enthalpies on Si(001) and Ge(001), r²SCAN+rVV10 was off by 0.29 eV on average (53% of their mean size), and too low in 4. On the same structures the error was 0.30 eV (53%) in HSE06-D3(BJ), 0.26 eV (47%) in rev-vdW-DF2, 0.28 eV (51%) in RPBE. Of 9 differences over 0.3 eV between those cases, r²SCAN+rVV10 had the right sign in 8, and was off by 0.39 eV (72%) on average. The references are all one laboratory's, from growth that may not have reached equilibrium, and no compound was checked.", "On our structures, mostly of non-metals, VASP's single points repeated 133 of r²SCAN+rVV10's barriers to 0.008 eV on average (1% of their mean size), and 159 reaction energies to 0.012 eV (1%). A finer k-mesh moved such values by under 0.01 eV on average (under 1%), and by 0.17 eV at most.", "Segregation energies can depend more on the k-mesh than that average, where the dopant gives a carrier. A dopant can also give its carrier to the surface's own states, and its energy then needn't have levelled off by the deep reference's layer.", "Energies are electronic ones, extrapolated to no smearing, with no zero-point, thermal or entropy terms and no spin–orbit coupling. They hold for this slab and coverage, and the slab's size wasn't varied for this case."], "doubts": ["Some of these results are doubtful; see the notes after them."], "values": [{"quantity": "segregation energy to the second atomic layer", "definition": "The neutral slab's energy with the N atom there, less that with it in the ninth atomic layer, so it's negative where the shallower site is favoured. There is one N atom to 236 Å² of the face, so neither state is the dilute bulk's.", "eV": {"r²SCAN+rVV10": -0.51, "HSE06-D3(BJ)": -0.39, "rev-vdW-DF2": -0.51, "RPBE": -0.6}, "agreement": "The slab's 3 methods with dispersion agree on the sign, and span 0.12 eV, or 24% of r²SCAN+rVV10's value. RPBE, without dispersion, has the same sign as r²SCAN+rVV10."}, {"quantity": "segregation energy to the third atomic layer (between the dimer rows)", "definition": "As for the value before, at this site.", "eV": {"r²SCAN+rVV10": 0.14, "HSE06-D3(BJ)": 0.17, "rev-vdW-DF2": 0.1, "RPBE": 0.07}, "agreement": "The slab's 3 methods with dispersion agree on the sign, and span 0.07 eV, or 50% of r²SCAN+rVV10's value. RPBE, without dispersion, has the same sign as r²SCAN+rVV10."}, {"quantity": "segregation energy to the third atomic layer (under a dimer row)", "definition": "As for the value before, at this site.", "eV": {"r²SCAN+rVV10": -0.49, "HSE06-D3(BJ)": -0.52, "rev-vdW-DF2": -0.44, "RPBE": -0.43}, "agreement": "The slab's 3 methods with dispersion agree on the sign, and span 0.08 eV, or 16% of r²SCAN+rVV10's value. RPBE, without dispersion, has the same sign as r²SCAN+rVV10."}, {"quantity": "segregation energy to the fourth atomic layer (between the dimer rows)", "definition": "As for the value before, at this site.", "eV": {"r²SCAN+rVV10": 0.06, "HSE06-D3(BJ)": 0.09, "rev-vdW-DF2": 0.03, "RPBE": 0.01}, "agreement": "The slab's 3 methods with dispersion agree on the sign, and span 0.06 eV."}, {"quantity": "segregation energy to the fourth atomic layer (under a dimer row)", "definition": "As for the value before, at this site.", "eV": {"r²SCAN+rVV10": -0.27, "HSE06-D3(BJ)": -0.29, "rev-vdW-DF2": -0.27, "RPBE": -0.26}, "agreement": "The slab's 3 methods with dispersion agree on the sign, and span 0.02 eV, or 7% of r²SCAN+rVV10's value. RPBE, without dispersion, has the same sign as r²SCAN+rVV10."}, {"quantity": "segregation energy to the sixth atomic layer", "definition": "As for the value before, at this site.", "eV": {"r²SCAN+rVV10": 0.0, "HSE06-D3(BJ)": 0.0, "rev-vdW-DF2": -0.01, "RPBE": -0.01}, "agreement": "The slab's 3 methods with dispersion span 0.01 eV."}], "states": {"about": "All of these are r²SCAN+rVV10's, unless a key names another method. An atom's number is its place in the cell, and a bonded neighbour is any atom within about 1.3 times the sum of the covalent radii, which at a saddle can be a mere contact. Bader's charges are left out where their basins were doubtful, and on a slab with covalent bonds between like atoms, where their signs can mislead. Löwdin's are on another scale, and are too positive by the electrons that their orbitals miss, as their mean shows. Atoms' moments are Hirshfeld's. A slab's gap and edges are those of the whole thin slab at its k-points, surface states and underside included, so they aren't the material's own. Those points omit Γ, so they can overstate even the slab's gap, and serve only to compare states. The dipole is the whole cell's, and is positive where its positive end is on top.", "each": [{"state": "N in the second atomic layer", "formula": "Si₂₀₇Sb₁₆NH₃₂", "forms_relaxed_by_dft": 5, "bonded_neighbours_Å": {"N23": "Si39 1.78, Si38 1.79, Sb11 2.17"}, "loewdin_charges_e": {"N23": -0.89, "mean of all atoms": 0.04}, "moments_muB": {"cell": 1.0, "Sb7": 0.63}, "gap_eV": {"r²SCAN+rVV10": 0.9, "HSE06-D3(BJ)": 1.26}, "band_edges_from_the_vacuum_eV": {"r²SCAN+rVV10": {"highest_filled": -5.2, "lowest_empty": -4.29}, "HSE06-D3(BJ)": {"highest_filled": -5.36, "lowest_empty": -4.1}}, "dipole_e_Å": -0.15, "positions_Å": "Sb11 7.89 7.24 24.41; N23 7.74 5.96 22.67; Si38 6.10 5.82 21.96; Si39 9.30 5.78 21.82"}, {"state": "N in the third atomic layer (between the dimer rows)", "formula": "Si₂₀₇Sb₁₆NH₃₂", "forms_relaxed_by_dft": 3, "bonded_neighbours_Å": {"N38": "Si22 1.82, Si54 1.84, Si58 1.84"}, "loewdin_charges_e": {"N38": -0.86, "mean of all atoms": 0.04}, "moments_muB": {"cell": 1.0, "Si23": 0.51}, "gap_eV": {"r²SCAN+rVV10": 0.8, "HSE06-D3(BJ)": 1.17}, "band_edges_from_the_vacuum_eV": {"r²SCAN+rVV10": {"highest_filled": -5.29, "lowest_empty": -4.49}, "HSE06-D3(BJ)": {"highest_filled": -5.48, "lowest_empty": -4.31}}, "dipole_e_Å": -0.2, "positions_Å": "Si22 3.98 5.77 22.73; N38 5.34 5.77 21.52; Si54 5.66 4.16 20.69; Si58 5.66 7.37 20.69"}, {"state": "N in the third atomic layer (under a dimer row)", "formula": "Si₂₀₇Sb₁₆NH₃₂", "forms_relaxed_by_dft": 3, "bonded_neighbours_Å": {"N39": "Si24 1.79, Si55 1.83, Si59 1.83"}, "loewdin_charges_e": {"N39": -0.88, "mean of all atoms": 0.04}, "moments_muB": {"cell": 1.0, "Si23": 0.46}, "gap_eV": {"r²SCAN+rVV10": 0.82, "HSE06-D3(BJ)": 1.12}, "band_edges_from_the_vacuum_eV": {"r²SCAN+rVV10": {"highest_filled": -4.87, "lowest_empty": -4.05}, "HSE06-D3(BJ)": {"highest_filled": -4.99, "lowest_empty": -3.86}}, "dipole_e_Å": -0.17, "positions_Å": "Si24 11.13 5.77 22.77; N39 9.99 5.77 21.39; Si55 9.69 4.17 20.55; Si59 9.69 7.36 20.55"}, {"state": "N in the fourth atomic layer (between the dimer rows)", "formula": "Si₂₀₇Sb₁₆NH₃₂", "forms_relaxed_by_dft": 3, "bonded_neighbours_Å": {"N58": "Si42 1.83, Si75 1.84, Si74 1.84"}, "loewdin_charges_e": {"N58": -0.87, "mean of all atoms": 0.04}, "moments_muB": {"cell": 1.0, "Si38": 0.48}, "gap_eV": {"r²SCAN+rVV10": 0.85, "HSE06-D3(BJ)": 1.16}, "band_edges_from_the_vacuum_eV": {"r²SCAN+rVV10": {"highest_filled": -5.13, "lowest_empty": -4.28}, "HSE06-D3(BJ)": {"highest_filled": -5.26, "lowest_empty": -4.1}}, "dipole_e_Å": -0.2, "positions_Å": "Si42 5.77 9.31 21.56; N58 5.77 8.10 20.19; Si74 4.20 7.79 19.27; Si75 7.33 7.79 19.27"}, {"state": "N in the fourth atomic layer (under a dimer row)", "formula": "Si₂₀₇Sb₁₆NH₃₂", "forms_relaxed_by_dft": 3, "bonded_neighbours_Å": {"N59": "Si39 1.82, Si76 1.84, Si75 1.84"}, "loewdin_charges_e": {"N59": -0.86, "mean of all atoms": 0.04}, "moments_muB": {"cell": 1.0, "Si43": 0.43}, "gap_eV": {"r²SCAN+rVV10": 0.81, "HSE06-D3(BJ)": 1.13}, "band_edges_from_the_vacuum_eV": {"r²SCAN+rVV10": {"highest_filled": -5.0, "lowest_empty": -4.19}, "HSE06-D3(BJ)": {"highest_filled": -5.12, "lowest_empty": -4.0}}, "dipole_e_Å": -0.18, "positions_Å": "Si39 9.61 6.02 21.42; N59 9.61 7.29 20.12; Si75 7.99 7.60 19.30; Si76 11.23 7.60 19.30"}, {"state": "N in the sixth atomic layer", "formula": "Si₂₀₇Sb₁₆NH₃₂", "forms_relaxed_by_dft": 3, "bonded_neighbours_Å": {"N87": "Si71 1.84, Si102 1.84, Si103 1.84"}, "loewdin_charges_e": {"N87": -0.86, "mean of all atoms": 0.04}, "moments_muB": {"cell": 1.0, "Si75": 0.46}, "gap_eV": {"r²SCAN+rVV10": 0.82, "HSE06-D3(BJ)": 1.14}, "band_edges_from_the_vacuum_eV": {"r²SCAN+rVV10": {"highest_filled": -5.12, "lowest_empty": -4.3}, "HSE06-D3(BJ)": {"highest_filled": -5.25, "lowest_empty": -4.11}}, "dipole_e_Å": -0.2, "positions_Å": "Si71 7.67 4.10 18.82; N87 7.68 5.34 17.47; Si102 6.11 5.66 16.58; Si103 9.28 5.65 16.61"}, {"state": "N in the ninth atomic layer", "formula": "Si₂₀₇Sb₁₆NH₃₂", "forms_relaxed_by_dft": 3, "bonded_neighbours_Å": {"N139": "Si122 1.84, Si151 1.84, Si155 1.84"}, "loewdin_charges_e": {"N139": -0.86, "mean of all atoms": 0.04}, "moments_muB": {"cell": 1.0, "Si123": 0.47}, "gap_eV": {"r²SCAN+rVV10": 0.84, "HSE06-D3(BJ)": 1.16}, "band_edges_from_the_vacuum_eV": {"r²SCAN+rVV10": {"highest_filled": -5.13, "lowest_empty": -4.29}, "HSE06-D3(BJ)": {"highest_filled": -5.26, "lowest_empty": -4.09}}, "dipole_e_Å": -0.2, "positions_Å": "Si122 6.02 7.69 14.73; N139 7.27 7.69 13.38; Si151 7.59 6.09 12.51; Si155 7.59 9.28 12.51"}]}, "notes_on_the_results": {"doubts": ["As DFT relaxed the state “N in the second atomic layer”, Sb7–N23 parted.", "The slab is bonded otherwise in the state “N in the second atomic layer” than in “N in the ninth atomic layer” (Si123–Si139 formed, and Sb7–N23 parted), so the energy between them includes that rebuilding.", "The slab is bonded otherwise in the state “N in the third atomic layer (between the dimer rows)” than in “N in the ninth atomic layer” (Si123–Si139 formed, and Si23–N38 parted), so the energy between them includes that rebuilding.", "The slab is bonded otherwise in the state “N in the third atomic layer (under a dimer row)” than in “N in the ninth atomic layer” (Si123–Si139 formed, and Si23–N39 parted), so the energy between them includes that rebuilding.", "The slab is bonded otherwise in the state “N in the fourth atomic layer (between the dimer rows)” than in “N in the ninth atomic layer” (Si123–Si139 formed, and Si38–N58 parted), so the energy between them includes that rebuilding.", "The slab is bonded otherwise in the state “N in the fourth atomic layer (under a dimer row)” than in “N in the ninth atomic layer” (Si123–Si139 formed, and Si43–N59 parted), so the energy between them includes that rebuilding.", "The slab is bonded otherwise in the state “N in the sixth atomic layer” than in “N in the ninth atomic layer” (Si123–Si139 formed, and Si75–N87 parted), so the energy between them includes that rebuilding."]}, "run_times": ["a run of our DFT code that needed more memory, 23 runs (256 atoms): 406 to 2,514 s each on 16 vCPUs (AMD EPYC, Intel Xeon).", "r²SCAN+rVV10 relaxation in our DFT code, with the learned potential PET-MAD choosing the steps, 23 runs (256 atoms): 463 to 2,691 s each on 32 vCPUs (AMD EPYC, Intel Xeon).", "r²SCAN+rVV10 single point in our DFT code, with a search for lower electronic states, 23 runs (256 atoms): 349 to 1,640 s each on 16 vCPUs (AMD EPYC, Intel Xeon).", "rev-vdW-DF2 single point in our DFT code, with a search for lower electronic states, 7 runs (256 atoms): 249 to 472 s each on 16 vCPUs (AMD EPYC, Intel Xeon).", "RPBE single point in our DFT code, with a search for lower electronic states, 7 runs (256 atoms): 222 to 738 s each on 16 vCPUs (AMD EPYC, Intel Xeon).", "HSE06-D3(BJ) single point in our DFT code, with a search for lower electronic states, 7 runs (256 atoms): 37 to 47 s each on one H100."]}